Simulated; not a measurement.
{"series": "S in place of Si at the interfaces of NiSi (MnP type)", "what_changes": "the other material or the faces that meet", "about": "These values are gathered from the members' own records, and the series may have further members that aren't given here. A pair of members is compared in the methods that have both. The methods disagree on it if two put it in opposite orders, each by more than any stated margin, and it's otherwise too close to tell if one is within that margin. Signs are counted likewise. A percentage is null where the mean size is within the margin. Agreement between methods doesn't show that they're right.", "quantities": [{"quantity": "segregation energy, in eV: the guest's lowest form at the interface less its lowest in the bulk, so negative where it's bound", "methods_and_checks": [{"for": ["coincidence interface of Pnma NiSi(010) with two sheets of graphene"], "about": "r²SCAN+rVV10 relaxations, from a learned potential's search, with the other methods as single points on those structures, scaled to their own lattices. They're at 0 K, with one guest in a small periodic cell. A guest is kept to its named sort of site, in the bulk too, though it may prefer another. In our tests on 6 cases at interfaces, twice the area moved the lowest segregation energy by 0.04 eV on average (8% of the mean size, and at most 0.11 eV), and the change in the work of separation by 0.07 eV on average (8% of the mean size, and at most 0.18 eV). Harder searches on other potentials found a form over 0.05 eV lower, in the bulk or at the interface, in none of 20 random cases, and on the faces in 4 of 20. None of those tests had a compound wire or SiO2. Too few measurements could be compared to pass or fail our segregation energies at interfaces. Against the only one, a loosely measured enthalpy at Al's interface with Al₂O₃, r²SCAN bound the guest too weakly, by 57% of the measured size."}, {"for": ["coincidence interface of Pnma NiSi(010) with Ta-terminated WC-type TaN(0001)"], "about": "r²SCAN relaxations, from a learned potential's search, with the other methods as single points on those structures, scaled to their own lattices. They're at 0 K, with one guest in a small periodic cell. A guest is kept to its named sort of site, in the bulk too, though it may prefer another. In our tests on 6 cases at interfaces, twice the area moved the lowest segregation energy by 0.04 eV on average (8% of the mean size, and at most 0.11 eV), and the change in the work of separation by 0.07 eV on average (8% of the mean size, and at most 0.18 eV). Harder searches on other potentials found a form over 0.05 eV lower, in the bulk or at the interface, in none of 20 random cases, and on the faces in 4 of 20. None of those tests had a compound wire or SiO2. Too few measurements could be compared to pass or fail our segregation energies at interfaces. Against the only one, a loosely measured enthalpy at Al's interface with Al₂O₃, r²SCAN bound the guest too weakly, by 57% of the measured size."}], "members": [{"member": "coincidence interface of Pnma NiSi(010) with two sheets of graphene", "r²SCAN+rVV10": -2.02, "rev-vdW-DF2": -1.8, "RPBE+D4": -1.96}, {"member": "coincidence interface of Pnma NiSi(010) with Ta-terminated WC-type TaN(0001)", "note": "The clean interface already has Si near a site of the crystal's Ni (1.1 Å from the plane). Sites here are named by their atoms in the clean cell. So a guest or vacancy in such an atom's place is really on the other sublattice, and its binding includes that antisite's removal, while the other element in its place restores the crystal's order.", "r²SCAN": -0.84, "PBEsol": -0.77, "RPBE": -0.74}]}, {"quantity": "change in the ideal work of separation, in eV for each guest, when the interface is parted into two free faces, with the guest on the face of the wire", "methods_and_checks": [{"for": ["coincidence interface of Pnma NiSi(010) with two sheets of graphene"], "about": "r²SCAN+rVV10 relaxations, from a learned potential's search, with the other methods as single points on those structures, scaled to their own lattices. They're at 0 K, with one guest in a small periodic cell. A guest is kept to its named sort of site, in the bulk too, though it may prefer another. In our tests on 6 cases at interfaces, twice the area moved the lowest segregation energy by 0.04 eV on average (8% of the mean size, and at most 0.11 eV), and the change in the work of separation by 0.07 eV on average (8% of the mean size, and at most 0.18 eV). Harder searches on other potentials found a form over 0.05 eV lower, in the bulk or at the interface, in none of 20 random cases, and on the faces in 4 of 20. None of those tests had a compound wire or SiO2. This sort missed its lab check, of the sign of a guest's effect on adhesion. With the guest in the lowest form that counted on either face, r²SCAN (in some cases r²SCAN+rVV10) had the right sign in 12 of 13 cases where it lowers a measured adhesion, and in 6 of 11 where it raises one (3 of 11 before we found values on oxides' faces unsound, and stopped counting them). With the guest kept on the wire's face those were 9 of 13 and 9 of 11. Most of the measurements are loose, and a bare face can be far more reactive than a real one."}, {"for": ["coincidence interface of Pnma NiSi(010) with Ta-terminated WC-type TaN(0001)"], "about": "r²SCAN relaxations, from a learned potential's search, with the other methods as single points on those structures, scaled to their own lattices. They're at 0 K, with one guest in a small periodic cell. A guest is kept to its named sort of site, in the bulk too, though it may prefer another. In our tests on 6 cases at interfaces, twice the area moved the lowest segregation energy by 0.04 eV on average (8% of the mean size, and at most 0.11 eV), and the change in the work of separation by 0.07 eV on average (8% of the mean size, and at most 0.18 eV). Harder searches on other potentials found a form over 0.05 eV lower, in the bulk or at the interface, in none of 20 random cases, and on the faces in 4 of 20. None of those tests had a compound wire or SiO2. This sort missed its lab check, of the sign of a guest's effect on adhesion. With the guest in the lowest form that counted on either face, r²SCAN (in some cases r²SCAN+rVV10) had the right sign in 12 of 13 cases where it lowers a measured adhesion, and in 6 of 11 where it raises one (3 of 11 before we found values on oxides' faces unsound, and stopped counting them). With the guest kept on the wire's face those were 9 of 13 and 9 of 11. Most of the measurements are loose, and a bare face can be far more reactive than a real one."}], "members": [{"member": "coincidence interface of Pnma NiSi(010) with two sheets of graphene", "r²SCAN+rVV10": -0.17, "rev-vdW-DF2": -0.22, "RPBE+D4": 0.05}, {"member": "coincidence interface of Pnma NiSi(010) with Ta-terminated WC-type TaN(0001)", "note": "Relaxed again without the guest, the host of the form on the NiSi ends in another form, 0.13 eV below the clean parted cell in r²SCAN. The guest's energies there count from that host. If it takes that form only once the guest has gone, they're too high by as much. In r²SCAN, on the faces, the cell without the guest is magnetic, which may be an artefact. The clean NiSi parts more easily within itself, so this isn't where the joint would break, and its own atoms may also gain by staying on the other face. The clean interface already has Si near a site of the crystal's Ni (1.1 Å from the plane). Sites here are named by their atoms in the clean cell. So a guest or vacancy in such an atom's place is really on the other sublattice, and its binding includes that antisite's removal, while the other element in its place restores the crystal's order.", "r²SCAN": -1.85, "PBEsol": -1.86, "RPBE": -1.83}]}]}